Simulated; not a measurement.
{"material": "amorphous Mg₁O₀.₈₆N₀.₁ on 4H-SiC", "family": "amorphous insulators on GaN and silicon carbide", "design": {"channel": "4H-SiC", "host": "Mg", "guest": "Mg", "share": 0.3, "nitrogen": 0.1}, "what": "one cell of amorphous Mg₁O₀.₈₆N₀.₁", "formula": "Mg68N6O59", "method": "Quenched from the melt with the learned potential PET-MAD, which also gave the vibrations, and relaxed with its cell in r²SCAN (our DFT code). The gap with vibrations is from one snapshot, so its difference from the gap at rest is noisy. A gap is at Γ. It passes over one filled level for every 20 anions, and up to as many empty ones that are spread over fewer than ten atoms. The optical permittivity is from r²SCAN in VASP.", "check_against_measurements": {"summary": "Barriers for holes were compared with 18 photoemission values from three groups, mostly of simple oxides on GaN. A change of insulator within one group's values was 0.63 eV off, against 1.03 eV for predicting no change, but among the metal oxides alone it was hardly better than predicting no change. Barriers for electrons failed the same check (1.6 eV off, no better than no change), and oxynitrides, the interface's own dipole and the other properties are unchecked.", "properties": {"barrier for holes": {"bar": "missed, with an error in a change of 0.63 eV, where 0.5 was allowed and predicting no change gives 1.03", "least_change_taken_as_resolved": "0.65 eV"}}, "failed": {"barrier for electrons": "an error in a change of 1.63 eV, against a bar of 0.50 and 1.60 for predicting no change"}}, "known_limit": "Against 12 measured cases on GaN and SiC, ten of this method's conduction edges were within about 0.8 eV, as often high as low. MgO's was about 3 eV too low, and that of an oxide of Al and Ti 1.5 eV too high. So a change in the barrier for electrons between insulators was no better than predicting none.", "caveats": ["By our own rule, a cell is partly crystallised if its cations' strongest Bragg peak is over half a perfect crystal's. Glassy ones have 0.15 to 0.4 of it, and some lie between.", "The hybrid's gaps of these glasses can miss those of real films by about 2 eV either way. Silica's is 9.9 eV against a measured 8.9 (Afanas'ev and Stesmans, 2000), and MgO's barriers on GaN are 2.3 eV for holes and 0.1 for electrons, against a measured 1.2 and 2.8 (Supardan and colleagues, 2019)."], "quench_ps": 13.8, "partly_crystallised": false, "density_g_cm3": 2.941, "optical_permittivity_zz": 3.13, "gap_ev": {"r2scan": 2.599, "hse06": 3.373, "dielectric_dependent_pbe0": 4.672, "dielectric_dependent_pbe0_with_vibrations": 4.162}, "cations": {"Mg": {"anions_around": 4.647, "median_bond_angstrom": 2.05}}, "largest_force_left_ev_angstrom": 0.04, "structure_from_learned_potential": {"lattice_angstrom": [[11.557, 0.0, 0.0], [0.0, 11.557, 0.0], [0.0, 0.0, 11.557]], "sites_fractional": [["Mg", 0.1657, 0.5621, 0.3888], ["Mg", 0.6535, 0.6593, 0.8096], ["N", 0.2744, 0.7663, 0.9385], ["O", 0.2524, 0.428, 0.316], ["O", 0.1809, 0.2242, 0.6156], ["O", 0.2483, 0.521, 0.758], ["Mg", 0.2341, 0.6236, 0.6092], ["Mg", 0.6845, 0.6177, 0.0815], ["Mg", 0.2344, 0.8034, 0.3127], ["O", 0.9708, 0.7654, 0.0722], ["O", 0.9176, 0.1287, 0.7288], ["Mg", 0.9967, 0.902, 0.1745], ["O", 0.98, 0.3766, 0.6913], ["Mg", 0.468, 0.0109, 0.897], ["Mg", 0.7354, 0.4165, 0.9096], ["O", 0.5203, 0.6742, 0.1188], ["Mg", 0.3524, 0.6756, 0.0691], ["O", 0.9552, 0.6298, 0.623], ["Mg", 0.8024, 0.3497, 0.1294], ["N", 0.6985, 0.2826, 0.8067], ["O", 0.7754, 0.9558, 0.4065], ["O", 0.5341, 0.4432, 0.6371], ["O", 0.7234, 0.0096, 0.626], ["Mg", 0.21, 0.0433, 0.2481], ["O", 0.4175, 0.3741, 0.8681], ["Mg", 0.4047, 0.8341, 0.6105], ["N", 0.6431, 0.4434, 0.0601], ["Mg", 0.9752, 0.4727, 0.5294], ["Mg", 0.8956, 0.1288, 0.0929], ["O", 0.71, 0.7478, 0.9537], ["O", 0.1024, 0.3819, 0.8991], ["Mg", 0.2986, 0.2688, 0.242], ["Mg", 0.958, 0.9523, 0.3956], ["O", 0.7767, 0.4766, 0.5355], ["O", 0.1757, 0.1895, 0.3483], ["Mg", 0.1812, 0.651, 0.8389], ["Mg", 0.4847, 0.4918, 0.9843], ["Mg", 0.552, 0.0006, 0.6862], ["Mg", 0.575, 0.2785, 0.1035], ["O", 0.323, 0.517, 0.036], ["Mg", 0.7759, 0.3386, 0.4375], ["O", 0.1944, 0.712, 0.4597], ["Mg", 0.6033, 0.4669, 0.235], ["Mg", 0.2248, 0.3219, 0.466], ["O", 0.6473, 0.2373, 0.4839], ["Mg", 0.5232, 0.226, 0.3577], ["Mg", 0.1398, 0.0546, 0.9671], ["Mg", 0.9363, 0.528, 0.7584], ["O", 0.3986, 0.8634, 0.3068], ["Mg", 0.6829, 0.1242, 0.9694], ["O", 0.6455, 0.7119, 0.6489], ["Mg", 0.8959, 0.9997, 0.6096], ["Mg", 0.0109, 0.505, 0.9867], ["Mg", 0.4589, 0.6969, 0.2824], ["Mg", 0.6905, 0.8428, 0.5396], ["Mg", 0.7861, 0.6309, 0.6065], ["O", 0.0105, 0.6329, 0.8713], ["O", 0.3611, 0.1081, 0.195], ["O", 0.4709, 0.1596, 0.691], ["Mg", 0.1535, 0.3904, 0.7023], ["O", 0.2396, 0.2894, 0.0807], ["O", 0.0087, 0.1592, 0.9646], ["O", 0.6629, 0.8984, 0.1983], ["Mg", 0.5242, 0.253, 0.8302], ["N", 0.1567, 0.9466, 0.1138], ["Mg", 0.0714, 0.293, 0.0543], ["Mg", 0.9603, 0.717, 0.4601], ["Mg", 0.1666, 0.0851, 0.4893], ["Mg", 0.596, 0.8191, 0.0713], ["O", 0.628, 0.0251, 0.8375], ["O", 0.3965, 0.2932, 0.453], ["Mg", 0.4173, 0.4428, 0.3665], ["Mg", 0.7722, 0.8054, 0.301], ["O", 0.7261, 0.1873, 0.1292], ["Mg", 0.9622, 0.4225, 0.2841], ["N", 0.5432, 0.5672, 0.3748], ["Mg", 0.8882, 0.7445, 0.9303], ["O", 0.9896, 0.0936, 0.4913], ["Mg", 0.4102, 0.7347, 0.8216], ["Mg", 0.9949, 0.2281, 0.597], ["O", 0.9216, 0.0447, 0.2403], ["O", 0.1775, 0.7684, 0.6991], ["O", 0.7682, 0.5375, 0.7829], ["Mg", 0.3512, 0.168, 0.0291], ["Mg", 0.4203, 0.501, 0.7501], ["Mg", 0.74, 0.5739, 0.3742], ["Mg", 0.2218, 0.5072, 0.1673], ["O", 0.9911, 0.5655, 0.3752], ["O", 0.2804, 0.6611, 0.2288], ["O", 0.433, 0.8922, 0.7665], ["Mg", 0.5367, 0.5994, 0.5547], ["Mg", 0.7385, 0.0373, 0.2505], ["Mg", 0.1132, 0.8156, 0.9999], ["O", 0.0483, 0.5137, 0.1498], ["Mg", 0.1602, 0.8569, 0.5393], ["O", 0.3996, 0.6667, 0.6376], ["Mg", 0.6985, 0.4113, 0.6784], ["O", 0.5169, 0.1745, 0.986], ["O", 0.533, 0.9187, 0.5369], ["Mg", 0.7363, 0.9056, 0.8761], ["Mg", 0.9431, 0.016, 0.8599], ["O", 0.7691, 0.4176, 0.2873], ["O", 0.9881, 0.8649, 0.5573], ["O", 0.1556, 0.946, 0.381], ["O", 0.9596, 0.2783, 0.1861], ["Mg", 0.6627, 0.0626, 0.4762], ["O", 0.8866, 0.3893, 0.9765], ["Mg", 0.7441, 0.1364, 0.7358], ["O", 0.8712, 0.8529, 0.794], ["Mg", 0.3107, 0.9169, 0.0371], ["Mg", 0.4245, 0.9793, 0.4269], ["O", 0.7777, 0.6501, 0.2169], ["O", 0.4749, 0.9265, 0.0436], ["Mg", 0.4912, 0.9806, 0.2071], ["Mg", 0.506, 0.2856, 0.5811], ["Mg", 0.953, 0.2807, 0.8458], ["N", 0.2964, 0.0625, 0.8904], ["O", 0.288, 0.9804, 0.5746], ["O", 0.954, 0.8042, 0.3075], ["O", 0.5547, 0.0663, 0.3424], ["O", 0.4881, 0.3371, 0.2376], ["O", 0.5053, 0.6061, 0.8606], ["O", 0.7807, 0.7183, 0.4569], ["O", 0.9498, 0.3213, 0.4389], ["Mg", 0.2401, 0.8987, 0.8067], ["Mg", 0.2663, 0.3954, 0.9378], ["O", 0.8177, 0.019, 0.9758], ["Mg", 0.002, 0.7806, 0.7093], ["Mg", 0.9531, 0.6586, 0.2094], ["Mg", 0.9964, 0.1867, 0.3335], ["O", 0.1622, 0.4697, 0.5393], ["Mg", 0.3042, 0.1208, 0.7069], ["O", 0.0818, 0.9242, 0.8677]]}, "structure_after_r2scan": {"lattice_angstrom": [[11.221, 0.106, -0.082], [0.106, 11.635, 0.045], [-0.082, 0.045, 11.594]], "sites_fractional": [["Mg", 0.1624, 0.5631, 0.379], ["Mg", 0.6557, 0.6547, 0.8134], ["N", 0.2767, 0.7848, 0.9545], ["O", 0.2413, 0.4176, 0.3092], ["O", 0.179, 0.23, 0.6121], ["O", 0.2435, 0.5156, 0.7575], ["Mg", 0.2279, 0.6166, 0.6066], ["Mg", 0.6728, 0.6124, 0.0866], ["Mg", 0.2265, 0.7945, 0.3223], ["O", 0.9684, 0.7618, 0.0692], ["O", 0.9067, 0.1227, 0.7117], ["Mg", 0.9857, 0.9005, 0.1635], ["O", 0.964, 0.3735, 0.6798], ["Mg", 0.4781, 0.0236, 0.9014], ["Mg", 0.7365, 0.4215, 0.9185], ["O", 0.5055, 0.682, 0.1132], ["Mg", 0.3231, 0.6848, 0.0894], ["O", 0.9664, 0.6266, 0.6259], ["Mg", 0.8065, 0.3448, 0.1324], ["N", 0.7241, 0.2775, 0.8198], ["O", 0.7874, 0.9708, 0.4091], ["O", 0.5559, 0.4246, 0.659], ["O", 0.7088, 0.0025, 0.6192], ["Mg", 0.203, 0.0404, 0.2414], ["O", 0.4173, 0.3816, 0.872], ["Mg", 0.4684, 0.7625, 0.6556], ["N", 0.6317, 0.4435, 0.0616], ["Mg", 0.9723, 0.4742, 0.5253], ["Mg", 0.9189, 0.1236, 0.0887], ["O", 0.701, 0.7444, 0.9617], ["O", 0.0832, 0.4, 0.8811], ["Mg", 0.2901, 0.2624, 0.2276], ["Mg", 0.9791, 0.9527, 0.3918], ["O", 0.7699, 0.4815, 0.5326], ["O", 0.1841, 0.1846, 0.3439], ["Mg", 0.2115, 0.6565, 0.8484], ["Mg", 0.4703, 0.5049, 0.9824], ["Mg", 0.54, 0.9903, 0.685], ["Mg", 0.5706, 0.2765, 0.0996], ["O", 0.2957, 0.5388, 0.0184], ["Mg", 0.7741, 0.3424, 0.4334], ["O", 0.1711, 0.711, 0.4625], ["Mg", 0.6037, 0.4509, 0.2382], ["Mg", 0.2206, 0.3223, 0.46], ["O", 0.6505, 0.2318, 0.4739], ["Mg", 0.5062, 0.2216, 0.3663], ["Mg", 0.1343, 0.0593, 0.9428], ["Mg", 0.9638, 0.526, 0.7656], ["O", 0.3939, 0.8503, 0.302], ["Mg", 0.6975, 0.1332, 0.9627], ["O", 0.6398, 0.6988, 0.6519], ["Mg", 0.8851, 0.0043, 0.5833], ["Mg", 0.0107, 0.5233, 0.9901], ["Mg", 0.4581, 0.6883, 0.2861], ["Mg", 0.6879, 0.837, 0.5533], ["Mg", 0.7939, 0.6307, 0.6112], ["O", 0.0243, 0.6472, 0.8716], ["O", 0.3514, 0.0977, 0.1633], ["O", 0.4809, 0.1608, 0.6922], ["Mg", 0.1501, 0.3873, 0.6901], ["O", 0.2334, 0.3105, 0.0691], ["O", 0.002, 0.1691, 0.946], ["O", 0.6598, 0.9176, 0.2188], ["Mg", 0.5334, 0.2683, 0.8253], ["N", 0.1366, 0.9645, 0.0982], ["Mg", 0.0554, 0.3069, 0.0337], ["Mg", 0.9765, 0.7194, 0.4669], ["Mg", 0.1732, 0.0874, 0.49], ["Mg", 0.6129, 0.8196, 0.1003], ["O", 0.6367, 0.0311, 0.8346], ["O", 0.3971, 0.3085, 0.4639], ["Mg", 0.4074, 0.443, 0.3623], ["Mg", 0.7753, 0.8183, 0.3169], ["O", 0.7293, 0.1878, 0.1303], ["Mg", 0.9665, 0.4225, 0.2811], ["N", 0.547, 0.5536, 0.3665], ["Mg", 0.8829, 0.7365, 0.9282], ["O", 0.996, 0.0961, 0.4827], ["Mg", 0.4529, 0.7738, 0.9212], ["Mg", 0.9924, 0.2257, 0.5904], ["O", 0.9335, 0.0465, 0.2405], ["O", 0.1951, 0.7625, 0.7025], ["O", 0.7827, 0.5388, 0.7918], ["Mg", 0.3453, 0.1867, 0.007], ["Mg", 0.4229, 0.5077, 0.7426], ["Mg", 0.7471, 0.5809, 0.3687], ["Mg", 0.2163, 0.489, 0.1578], ["O", 0.9774, 0.5678, 0.3724], ["O", 0.2703, 0.6449, 0.2459], ["O", 0.454, 0.8759, 0.7839], ["Mg", 0.5545, 0.5593, 0.5439], ["Mg", 0.7578, 0.0486, 0.2461], ["Mg", 0.1067, 0.8275, 0.9871], ["O", 0.0432, 0.519, 0.1531], ["Mg", 0.1715, 0.8568, 0.5546], ["O", 0.4034, 0.6187, 0.6043], ["Mg", 0.7298, 0.4064, 0.6871], ["O", 0.521, 0.1796, 0.9768], ["O", 0.5203, 0.8856, 0.5489], ["Mg", 0.7287, 0.9032, 0.89], ["Mg", 0.9316, 0.0085, 0.8432], ["O", 0.7749, 0.421, 0.2829], ["O", 0.9927, 0.8687, 0.5616], ["O", 0.1738, 0.9456, 0.3851], ["O", 0.9689, 0.2755, 0.1823], ["Mg", 0.6507, 0.0567, 0.4692], ["O", 0.8883, 0.4022, 0.9935], ["Mg", 0.7294, 0.1312, 0.7258], ["O", 0.858, 0.8441, 0.7973], ["Mg", 0.3099, 0.9424, 0.044], ["Mg", 0.3996, 0.9479, 0.4479], ["O", 0.764, 0.6714, 0.2168], ["O", 0.4872, 0.9162, 0.0349], ["Mg", 0.4849, 0.9804, 0.2216], ["Mg", 0.5149, 0.2841, 0.5825], ["Mg", 0.9239, 0.2762, 0.8295], ["N", 0.3003, 0.0685, 0.8819], ["O", 0.2806, 0.992, 0.5923], ["O", 0.9611, 0.8076, 0.3062], ["O", 0.5067, 0.0603, 0.3713], ["O", 0.4784, 0.3246, 0.2361], ["O", 0.4963, 0.6198, 0.8571], ["O", 0.7825, 0.7238, 0.4631], ["O", 0.9527, 0.323, 0.4338], ["Mg", 0.2608, 0.8962, 0.8001], ["Mg", 0.2537, 0.4148, 0.9151], ["O", 0.8268, 0.0105, 0.9853], ["Mg", 0.0116, 0.7873, 0.7214], ["Mg", 0.9483, 0.6627, 0.2113], ["Mg", 0.0004, 0.1885, 0.3309], ["O", 0.1577, 0.4686, 0.5319], ["Mg", 0.3032, 0.1261, 0.7053], ["O", 0.0817, 0.9261, 0.8436]]}, "run_times": ["r²SCAN and HSE06 on the channel's crystal in our DFT code (8 atoms): 8 s on 16 vCPUs (Intel Xeon).", "melt, quench and vibrations of the glass with PET-MAD, 6 runs (133 atoms): 2,557 to 3,021 s each on 4 vCPUs (AMD EPYC).", "r²SCAN relaxation of the glass in our DFT code, 6 runs (133 atoms): 213 to 528 s each on 16 vCPUs (AMD EPYC).", "levels of the glass in our DFT code, once with HSE06 and twice with dielectric-dependent PBE0, 6 runs (133 atoms): 305 to 602 s each on 16 vCPUs (AMD EPYC).", "melt and quench of the insulator on the channel with PET-MAD, 10 runs (306 atoms): 1,238 to 1,796 s each on 16 vCPUs (AMD EPYC).", "r²SCAN relaxation of the stack in our DFT code, 10 runs (402 atoms): 287 to 547 s each on 16 vCPUs (Intel Xeon)."]}